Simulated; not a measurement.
{"formula": "C6H8MnN10O2", "space_group": "Aea2", "property": "effective masses", "method": {"name": "r²SCAN+rVV10 without spin–orbit coupling or phonons, as the bare bands' conductivity masses, averaged over each edge's carriers at 300 K", "program": "The DFT code and BoltzTraP2 26.3.1", "known_error": "We have no test on magnets or on bands as narrow as its electrons' and holes', whose masses depend strongly on the functional, and whose real carriers often hop as small polarons."}, "notes": ["The layers lie in the ac plane.", "A carrier's mass is the harmonic mean over directions.", "The distance to the next band is the least at one k-point, among the states within 0.1 eV of the edge.", "The moments are held in their order, which a real crystal may have lost at 300 K. Another order, even of nearly the same energy, can halve or double a heavy mass.", "Values are capped at 50 mₑ. A heavier mass is only rough, and the interpolation's noise can make it far too light.", "Coordinates of k are in the reciprocal axes of the conventional cell.", "The remaining notes are on the crystal's structure and ground state.", "Without a U, the gap in r²SCAN+rVV10 of a compound with moments on an open d shell can be several times too narrow.", "r²SCAN+rVV10 can choose the wrong magnetic order, or give one to a crystal that really has none."], "caution": "Some of these results are doubtful; see the notes after them.", "values": {"electron_mass_mₑ": 6.8, "electron_masses_by_direction_mₑ": {"along c": 2.8, "along b": 14, "along a": "over 50"}, "electron_mass_within_layers_mₑ": 5.5, "electron_density_of_states_mass_mₑ": 6.4, "effective_density_of_conduction_states_at_300_K_per_cm3": 4.1e+20, "conduction_bottom_at": "zone-boundary point k = (0.5, 1, 0)", "distance_to_the_next_conduction_band_of_its_spin_eV": 0.27, "hole_mass_mₑ": "over 50", "hole_masses_by_direction_mₑ": {"along a": "over 50", "along c": "over 50", "along b": "over 50"}, "hole_mass_within_layers_mₑ": "over 50", "hole_density_of_states_mass_mₑ": 22, "effective_density_of_valence_states_at_300_K_per_cm3": 2.6e+21, "valence_top_at": "zone-boundary point k = (0, 0.5, 0.5)", "distance_to_the_next_valence_band_of_its_spin_eV": 0.14}, "structure": {"cell": {"a": 9.486, "b": 12.083, "c": 8.851}, "sites": [["Mn", "4a", 0, 0, 0.0031], ["C", "8b", 0.0085, 0.1379, 0.4937], ["C", "8b", 0.0331, 0.2488, 0.5613], ["C", "8b", 0.2062, 0.3525, 0.7053], ["O", "8b", 0.0447, 0.1713, 0.0331], ["N", "8b", 0.1482, 0.2561, 0.651], ["N", "8b", 0.1672, 0.4555, 0.6681], ["N", "8b", 0.1575, 0.4592, 0.3218], ["N", "8b", 0.1856, 0.3517, 0.3007], ["N", "8b", 0.2439, 0.0215, 0.7441], ["H", "8b", 0.0526, 0.1397, 0.3794], ["H", "8b", 0.0622, 0.0734, 0.5569], ["H", "8b", 0.1039, 0.3786, -0.014], ["H", "8b", 0.1994, 0.1844, 0.6798]], "relaxed_in": "r²SCAN+rVV10", "starting_structure": "a measured one from the Crystallography Open Database"}, "ground_state": {"method": "r²SCAN+rVV10", "program": "dft", "energy_above_hull_meV_per_atom": 203, "magnetic_order": "antiferromagnetic"}, "notes_on_the_results": {"notes": ["Electrons, whose edge lies at the zone-boundary point k = (0.5, 1, 0): 2.84 mₑ along c, 13.9 along b and 69 along a, with a harmonic mean of 6.84. Within the layers the mass runs from 2.84 mₑ along c to 69 along a, with a harmonic mean of 5.45, or 5.37 with the heavier counted as 50. Their density-of-states mass, with all bands and valleys, is 6.43 mₑ. At the edge's own wavevector, the next band of its spin lies 0.50 eV higher. Among the states within 0.1 eV of the edge, that vertical distance falls to about 0.27 eV.", "The valence band comes within 0.02 eV of its top at the zone-boundary point k = (0.5, 1, 0) too.", "Holes, whose edge lies at the zone-boundary point k = (0, 0.5, 0.5): 65 mₑ along a, 84 along c and 3300 along b, with a harmonic mean of 110. Within the layers the mass runs from 65 mₑ along a to 84 along c, with a harmonic mean of 73. Their band comes within 0.02 eV of that edge at the zone-boundary point k = (0.5, 1, 0), where the gap counts as direct. Their density-of-states mass, with all bands and valleys, is 22.1 mₑ. At the edge's own wavevector, the next band of its spin lies 0.16 eV lower. Among the states within 0.1 eV of the edge, that vertical distance falls to about 0.14 eV.", "The gap of these bands, 2.44 eV, is well under HSE06's, 4.29, so their edges may be other states than the real ones, or have other shapes.", "The remaining notes are on the crystal's structure and ground state.", "In rougher runs, whose k-points may differ, another magnetic order has nearly the lowest one's energy, and a gap in r²SCAN+rVV10 that is about 0.3 eV narrower."]}, "run_times": {"this_property": ["r²SCAN+rVV10 single point with band energies, 5 runs (54 atoms, 96 k-points, spin-polarised): from 54 s (bands at 1 k-point) to 5.0 min (bands at 320 k-points) on 16 vCPUs (AMD EPYC), summing to 15 min.", "BoltzTraP2, band interpolation and Boltzmann transport (54 atoms, 10 bands, 242 irreducible k-points): 4 s on 4 vCPUs (Intel Xeon).", "Together these used 4.1 vCPU-hours."]}}